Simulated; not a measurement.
{"formula": "Sr2GeO4", "space_group": "Fddd", "property": "point defect", "of": {"defect": "N on O's site"}, "method": {"name": "r²SCAN supercell at one k-point, searched from several starting structures in PBEsol, corrected for its size, and set against HSE06's band edges", "program": "VASP 6.6.1, with our DFT code for the band edges and the permittivity, and pydefect 0.10.1 for the correction", "known_error": "Twenty-four acceptors' levels were 0.26 eV from measured ones on average, and mostly too deep; formation energies were 0.5 eV off for Schottky and Frenkel pairs, nearly all in halides, and a like calculation of neutral oxygen vacancies was 0.8 eV off."}, "notes": ["Charges from +1 to −1 were calculated, in a supercell of 56 atoms whose images lie 10.5 Å apart. There, at one mean-value k-point, away from Γ, VASP relaxed eleven defect structures with PBEsol, and then, with r²SCAN, the best at each charge that the defect held. A relaxation stops, often at its first step in the second functional, once it is predicted to gain under 4 meV more in the first or 8 meV in the second, and that gain is counted. One that runs out of steps may have up to 50 meV left. The size correction (after Kumagai and Oba) uses a static permittivity of 7.5 to 9.4 by axis.", "N₂ and O₂ are taken as no richer than at 1000 K and 1 bar, and all else is at 0 K.", "Each charge's spin was chosen at a k-point that splits degenerate levels, and in PBEsol unless another came close there, so a higher one may be the true one. Only the nearest neighbours are listed, so longer bonds may be left out. HSE06 often makes so wide a gap too narrow, by a few tenths of an eV or, in the widest, by over 2 eV, so levels may lie further from one edge or both than is given, and one just inside the true gap may be missed. The edges' error also passes into the formation energies of charged states, and of those with a shallow or localised carrier.", "The remaining notes are on the crystal's structure and ground state.", "The gap in r²SCAN is typically 20 to 30% too narrow, by our tests."], "values": {"host_band_gap_eV": 5.23, "stable_charges": [1, 0, -1], "transition_levels": [{"charges": "+1/0", "above_valence_band_eV": 1.25, "below_conduction_band_eV": 3.98}, {"charges": "0/-1", "above_valence_band_eV": 2.92, "below_conduction_band_eV": 2.31}], "formation_energy_with_fermi_level_at_valence_band_top_eV": {"+1": 1.39, "0": 2.64, "-1": 5.57}, "formation_energy_with_fermi_level_in_mid_gap_eV": 2.64, "growth_for_these_energies": {"favours_the_defect": "most", "chemical_potentials_from_elements_at_0_K_eV": {"N": -1.03, "O": -3.48}, "in_equilibrium_with": ["elemental Ge", "N₂ gas at 1000 K and 1 bar", "solid Sr₃GeO₅ from the Materials Project"]}, "unpaired_electrons": {"+1": 2, "0": 1, "-1": 0}, "capture_of_a_carrier": {"charge_before": -1, "captures": "hole", "zero_phonon_line_eV": 2.92, "relaxation_energy_eV": 1.01, "mean_phonon_energy_meV": 52, "huang_rhys_factor": 19.5, "classical_barrier_to_nonradiative_capture_eV": 0.9, "emission_peak_if_radiative_eV": 1.91, "emission_width_at_300_K_eV": 0.62}}, "structure": {"origin_choice": 2, "cell": {"a": 6.574, "b": 10.463, "c": 13.05}, "sites": [["Sr", "16f", 0.125, 0.439, 0.125], ["Ge", "8a", 0.125, 0.125, 0.125], ["O", "32h", 0.0327, 0.2689, 0.4441]], "relaxed_in": "r²SCAN", "starting_structure": "a calculated one from the Alexandria database"}, "ground_state": {"method": "r²SCAN", "program": "our DFT code", "energy_above_hull_meV_per_atom": 22, "magnetic_order": "none"}, "notes_on_the_results": {"notes": ["Aligned by the mean electrostatic potential, HSE06's valence-band top lies 0.80 eV below r²SCAN's, and its conduction-band bottom 0.27 eV above r²SCAN's, whose gap is 4.17 eV with the supercell's settings. Unless it is said below, a deep level stays put while those edges move, so its depth changes by that edge's shift.", "At a charge of −1, it has 1 Ge at 1.78 Å and 3 Sr at 2.43 to 2.53 Å, where O had 1 Ge at 1.77 Å and 3 Sr at 2.48 to 2.57 Å. At a charge of 0, with one unpaired electron and 81% of the atoms' spin on one N, it has 1 Ge at 1.83 Å and 3 Sr at 2.52 to 2.65 Å, where O had 1 Ge at 1.77 Å and 3 Sr at 2.48 to 2.57 Å. At a charge of +1, with two unpaired electrons and 77% of the atoms' spin on one N, it has 1 Ge at 1.89 Å and 2 Sr at 2.66 to 2.73 Å, where O had 1 Ge at 1.77 Å and 3 Sr at 2.48 to 2.57 Å (of which 1 Sr is now 2.83 Å away).", "At a charge of −1 the defect can capture a hole from the valence-band top, which frees 2.92 eV. The atoms then move, by 2.7 amu^½ Å in mass-weighted distance, and give 1.01 eV to phonons, so the emission peaks at 1.91 eV. Of that relaxation, 0.42 eV is the correction for the cell's size, mostly for the ions' polarisation beyond it. The motion and its forces are only those within the cell. By the forces that set off that motion, the phonons' mean energy is 52 meV, and so the Huang–Rhys factor is 19. That makes the band 0.54 eV wide at half its height in the cold, and 0.62 eV at 300 K. The two states' parabolas cross 0.90 eV up, which is the classical barrier to capture without light. Any error in HSE06's gap passes into these energies. Stiff modes rule the phonons' mean energy, so the Huang–Rhys factor is a lower bound. The hole is taken from its band's edge, though by this method it first traps itself in this crystal, by 0.73 eV, which would lower the zero-phonon line by as much. In our tests in GaN, this method's emission peaks were 0.15 to 0.9 eV too low.", "The remaining notes are on the crystal's structure and ground state.", "The crystal lies 22 meV per atom above another structure of this formula, one from the Materials Project in space group Pna2_1."]}, "run_times": {"this_property": ["Our DFT code, r²SCAN single point (14 atoms, 45 k-points): 10 s on 4 vCPUs (AMD EPYC).", "Our DFT code, HSE06 single point with band energies (14 atoms, 3×3×3 k-mesh, bands at 2 k-points): 27 s on 16 vCPUs (AMD EPYC).", "Our DFT code, r²SCAN single point with band energies (14 atoms, 5×5×5 k-mesh, bands at 4 k-points): 11 s on 4 vCPUs (AMD EPYC).", "Our DFT code, r²SCAN DFPT Γ-point phonons, permittivity and Born charges with their ground state (14 atoms, 45 k-points, further k-points of its own for the field's response): 28 s on 16 vCPUs (AMD EPYC).", "pydefect, finite-size charge corrections, 11 runs: 2 to 3 s each on 4 vCPUs (AMD EPYC), summing to 28 s.", "Its runs, timed or not, include those on the perfect crystal, and any on an element, but not those behind its hull of competing phases."]}}